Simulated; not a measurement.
{"formula": "Ir2B3", "space_group": "P6_3/mmc", "property": "orbital make-up of the electronic states", "method": {"name": "r²SCAN, with Löwdin's projections of the states", "program": "our DFT code", "known_error": "In our tests on 61 crystals, our DFT code and VASP agreed within 0.05 eV on a centre and 1 point on a share nine times in ten, but another choice of orbitals often changes a share by 10 to 60% of itself, and typically moves a centre by 0.1 eV, or by 0.3 for an early metal's d and 0.7 for a metal's p."}, "notes": ["Our DFT code projects the states on free atoms' orbitals, made orthogonal by Löwdin's method, and our own script averages over energy, so counts and shares are approximate.", "A shell's centre is the mean energy of the middle 80% of its filled states, over all its element's atoms, and its marks are the means around their 10% and 90% points. Its count includes its share of the bonds, so a formally empty shell has one too.", "Energies are from the Fermi level, and states are counted down to −12 eV, or −17 for B 2p. A shell may have gaps between its marks, so its centre is a mean and needn't be a level. Weight in a distant band can pull a mark far out, and the centre too.", "Densities of states are of both spins, and are converged to about 5%, except beside narrow peaks and in dips. Those at the Fermi level are averaged over about 0.1 eV, so beside a steep edge they take in its tail.", "The rest of the states lies in shells that aren't named, such as most elements' outer s, or in no orbital, as between the atoms. Most metals' empty p shells aren't projected on, so their neighbours' counts and shares take in part of that weight.", "These states are calculated without spin–orbit coupling, which would split Ir 5d."], "structure": {"cell": {"a": 3.111, "c": 12.115}, "sites": [["Ir", "4f", "1/3", "2/3", 0.6389], ["B", "2c", "1/3", "2/3", 0.25], ["B", "4f", "1/3", "2/3", 0.0392]], "relaxed_in": "r²SCAN", "starting_structure": "a calculated one from the Alexandria database"}, "values": {"filled_shells": {"Ir 5d": {"electrons_per_atom": 7.7, "centre_eV": -4.81, "lower_mark_eV": -8.5, "upper_mark_eV": -1.7}, "B 2p": {"electrons_per_atom": 2.4, "centre_eV": -5.96, "lower_mark_eV": -10.5, "upper_mark_eV": -2.4}}, "states_at_the_fermi_level_per_eV_per_atom": 0.21, "mean_states_per_eV_per_atom_in_ranges_from_the_fermi_level": {"−1.5 to 0 eV": 0.25, "−0.3 to 0 eV": 0.19, "0 to 0.3 eV": 0.24, "0 to 1.5 eV": 0.3}, "shares_at_the_fermi_level_percent": {"Ir 5d": 59, "B 2p": 29, "the rest": 12}, "states_at_the_fermi_level_per_eV_per_atom_of_its_element": {"Ir 5d": 0.31, "B 2p": 0.1}}, "ground_state": {"method": "r²SCAN", "program": "our DFT code", "energy_above_hull_meV_per_atom": 64, "magnetic_order": "none"}, "notes_on_the_results": {"notes": ["Within 1.5 eV of the Fermi level the density of states, per eV and atom and averaged over about 0.1 eV, is highest (0.34) at −1.00 eV. Within 1.5 eV of the Fermi level it is lowest (0.18) at −0.35 eV."]}, "run_times": {"this_property": ["Our DFT code, r²SCAN single point with density of states (10 atoms, 507 k-points, 3,456-point k-mesh for the density of states): 10 s on 16 vCPUs (Intel Xeon)."]}}